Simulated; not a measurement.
{"formula": "Y12Ni6Sb", "space_group": "Im-3", "property": "magnetic moments under pressure", "method": {"name": "r²SCAN, from cells of slightly less and more volume with the shape and atoms relaxed, at 0 K", "program": "dft", "known_error": "In our tests of r²SCAN on three strongly magnetic metals, the net moment's fall with pressure was within 12% of the measured one in two of them, but three times too small in YFe₂, and in 29 crystals whose d ln m/d ln V was 1 or more, another meta-GGA found no magnetic order in half, and typically differed by a factor of two in the rest."}, "notes": ["The values leave out spin–orbit coupling."], "caution": "The crystal's structure or ground state is in some doubt; see the notes after the results.", "values": {"log_moment_slope_with_log_volume": 10.8, "hydrostatic_bulk_modulus_GPa": 59.4}, "structure": {"cell": {"a": 9.74}, "sites": [["Y", "24g", 0, 0.1891, 0.3064], ["Ni", "12e", 0.1214, 0, 0.5], ["Sb", "2a", 0, 0, 0]], "relaxed_in": "r²SCAN", "starting_structure": "a calculated one from the Alexandria database"}, "ground_state": {"method": "r²SCAN", "program": "dft", "energy_above_hull_meV_per_atom": 0, "magnetic_order": "ferromagnetic", "kind_of_order_is_decided_in_this_method": false}, "notes_on_the_results": {"notes": ["With 2% less and more volume (steps of 0.02 in ln V), and the shape and atoms relaxed, in the same magnetic order, the pressure changes by +1.24 and −1.14 GPa, which is a bulk modulus of 59.4 GPa.", "The integral of the spin density's size, which is 0.07 μB per atom, changes by −24.19% when squeezed and by +19.09% when stretched, so d ln m/d ln V is 10.82. The net moment changes by −0.259 and +0.198 μB per formula unit.", "The remaining notes are on the crystal's structure and ground state.", "The magnetic order is undecided, since a rougher run with opposed spins, which are slight within the atomic spheres, ended near or below parallel spins and wasn't followed up. DFT often gives a metal weak moments that the real one lacks, so this one's may not be real."]}, "run_times": {"this_property": ["r²SCAN relaxation in a fixed cell, 3 runs (19 atoms, 6×6×6 k-mesh, spin-polarised): from 51 s (3 steps) to 66 s (4 steps) on 16 vCPUs (AMD EPYC), summing to 2.9 min."]}}